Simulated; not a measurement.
{"formula": "Li5CrBr4Cl4", "space_group": "Cmmm", "property": "magnetic ground state among collinear orders", "method": {"name": "r²SCAN+U (U = 1 eV on Cr)", "program": "dft", "known_error": "On oxides and halides with a U in our tests, it told rightly whether a magnet has a net moment or is an antiferromagnet in 158 of 184, missed measured ordered moments by 0.3 μB on average, and gave an order to 10 of 11 that really have none. Its competing phases and elements may have used any of our builds. Put on one zero, their energies agreed within 0.13 meV per atom in nine of ten, but about one magnetic run in fifty ended in another state."}, "notes": ["The moments are spins alone, and a site's is that within a sphere whose radius is about 0.4 of its atom's shortest bond.", "In our tests on five chlorides and bromides, the gap in r²SCAN with a U was up to 1.5 eV too narrow."], "caution": "Some of these results are doubtful; see the notes after them.", "values": {"magnetic_order": "antiferromagnetic", "kind_of_order_is_decided_in_this_method": true, "net_moment_μB_per_formula_unit": 0.0, "site_moments_μB": {"Cr": [2.82, -2.82]}, "list_of_orders": [{"order": "the ground state's order (spins opposed in half of the Cr–Cr pairs at 6.50 Å and all at 7.42 Å)", "energy_meV_per_magnetic_atom": -1.0}, {"order": "spins opposed in half of the Cr–Cr pairs at 6.50 Å and none at 7.42 Å", "energy_meV_per_magnetic_atom": -0.7}, {"order": "spins opposed in none of the Cr–Cr pairs at 6.50 Å and all at 7.42 Å", "energy_meV_per_magnetic_atom": -0.4}, {"order": "spins opposed in all of the Cr–Cr pairs at 6.50 Å and all at 7.42 Å", "energy_meV_per_magnetic_atom": -0.1}, {"order": "parallel spins", "energy_meV_per_magnetic_atom": 0}]}, "structure": {"cell": {"a": 7.316, "b": 10.748, "c": 7.415}, "sites": [["Li", "2a", 0, 0, 0], ["Li", "8m", 0.25, 0.25, 0.2288], ["Cr", "2d", 0, 0, 0.5], ["Br", "8o", 0.2466, 0, 0.263], ["Cl", "4i", 0, 0.241, 0], ["Cl", "4j", 0, 0.2214, 0.5]], "relaxed_in": "r²SCAN+U (U = 1 eV on Cr)", "starting_structure": "a calculated one, made by putting other elements into a structure from the Materials Project or the Crystallography Open Database and relaxing it with the learned potential PET-OMat"}, "ground_state": {"method": "r²SCAN+U", "program": "dft", "energy_above_hull_meV_per_atom": 12}, "notes_on_the_results": {"notes": ["By their coarse meshes of k-points, the list's energies can be several meV off.", "Spins are opposed in half of the Cr–Cr pairs at 6.50 Å and in all at 7.32 Å. The spins form alternating (111) layers, 4.7 Å apart. With its spins parallel, the net moment is 3.00 μB per formula unit, which counts the spin outside the spheres too.", "This is the lowest state found from seven collinear starts. The list's distances and energies, per Cr, are from rougher runs with fewer k-points, on the structure relaxed from parallel spins. With the full k-points, and relaxed only where that promised a gain, this state lies 1.0 meV per Cr below parallel spins. Relaxing this order promised next to no gain, so its structure is the one to which the parallel start relaxed. The list leaves out further states, from +0.4 up."]}}